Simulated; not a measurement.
{"formula": "BaMg4Ag4", "space_group": "I4/m", "property": "Bader charges", "method": {"name": "r²SCAN, with Bader's analysis of the density", "program": "our DFT code", "known_error": "In our tests on over 100 crystals, our DFT code's and VASP's mean charges of an element differed by 0.01 e in the median, and by about 0.3 e at most, in perchlorates, where our DFT code's match a calculation with all the electrons."}, "notes": ["A Bader charge is not an oxidation state: in a salt it's usually smaller, and in an alloy it also counts how the atoms share the space.", "Our own script averages the atoms' charges, and gives any maximum of the density on a bond between two like atoms of a non-metal or metalloid to those atoms.", "Electrons between the atoms, as in an electride, count as an atom's unless the density has a maximum there."], "values": {"mean_charges_e": {"Ba": 1.36, "Mg": 1.41, "Ag": -1.75}, "mean_basin_volumes_Å3": {"Ba": 34.1, "Mg": 8.1, "Ag": 39.7}}, "structure": {"cell": {"a": 9.552, "c": 4.937}, "sites": [["Ba", "2a", 0, 0, 0], ["Mg", "8h", 0.1162, 0.4015, 0], ["Ag", "8h", 0.2012, 0.6837, 0]], "relaxed_in": "r²SCAN", "starting_structure": "a calculated one from the Alexandria database"}, "ground_state": {"method": "r²SCAN", "program": "our DFT code", "energy_above_hull_meV_per_atom": 80, "magnetic_order": "none"}, "run_times": {"this_property": ["Our DFT code, r²SCAN single point with Bader charges (9 atoms, 384 k-points): 41 s on 4 vCPUs (Intel Xeon)."]}}